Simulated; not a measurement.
{"formula": "SiSe", "space_group": "C2", "property": "orbital make-up of the electronic states", "method": {"name": "r²SCAN+rVV10, with Löwdin's projections of the states", "program": "our DFT code", "known_error": "In our tests on 61 crystals, our DFT code and VASP agreed within 0.05 eV on a centre and 1 point on a share nine times in ten, but another choice of orbitals often changes a share by 10 to 60% of itself, and typically moves a centre by 0.1 eV, or by 0.3 for an early metal's d and 0.7 for a metal's p."}, "notes": ["Our DFT code projects the states on free atoms' orbitals, made orthogonal by Löwdin's method, and our own script averages over energy, so counts and shares are approximate.", "A shell's centre is the mean energy of the middle 80% of its filled states, over all its element's atoms, and its marks are the means around their 10% and 90% points. Its count includes its share of the bonds, so a formally empty shell has one too.", "Energies are from the Fermi level, and states are counted down to −17 eV. A shell may have gaps between its marks, so its centre is a mean and needn't be a level. Weight in a distant band can pull a mark far out, and the centre too.", "Densities of states are of both spins, and are converged to about 5%, except beside narrow peaks and in dips. Those at the Fermi level are averaged over about 0.1 eV, so beside a steep edge they take in its tail.", "The rest of the states lies in shells that aren't named, such as most elements' outer s, or in no orbital, as between the atoms.", "These states are calculated without spin–orbit coupling, which would split Se 4p.", "The remaining notes are on the crystal's structure and ground state.", "The crystal's structure is within 0.1 Å of space group C2/m."], "caution": "The crystal's structure or ground state is in some doubt; see the notes after the results.", "structure": {"cell": {"a": 8.399, "b": 3.98, "c": 6.714, "beta": 110.86}, "sites": [["Si", "4c", 0.1737, 0, 0.4998], ["Se", "4c", 0.0811, 0.9877, 0.7845]], "relaxed_in": "r²SCAN+rVV10", "starting_structure": "a calculated one from the Alexandria database"}, "values": {"filled_shells": {"Si 3p": {"electrons_per_atom": 2.5, "centre_eV": null, "lower_mark_eV": null, "upper_mark_eV": -2.7}, "Se 4p": {"electrons_per_atom": 4.4, "centre_eV": -3.82, "lower_mark_eV": -7.2, "upper_mark_eV": -1.8}}, "states_at_the_fermi_level_per_eV_per_atom": 0.028, "mean_states_per_eV_per_atom_in_ranges_from_the_fermi_level": {"−1.5 to 0 eV": 0.098, "−0.3 to 0 eV": 0.034, "0 to 0.3 eV": 0.027, "0 to 1.5 eV": 0.23}, "shares_at_the_fermi_level_percent": {"Si 3p": 44, "Se 4p": 39, "the rest": 17}, "states_at_the_fermi_level_per_eV_per_atom_of_its_element": {"Si 3p": 0.025, "Se 4p": 0.022}}, "ground_state": {"method": "r²SCAN+rVV10", "program": "our DFT code", "energy_above_hull_meV_per_atom": 99, "magnetic_order": "none"}, "notes_on_the_results": {"notes": ["Part of Si 3p lies far down, among the s bands, which pull its lower mark down to −13.2 eV, and can pull its centre too, which comes out at −5.75 eV, so neither is given as a value.", "Within 1.5 eV of the Fermi level the density of states, per eV and atom and averaged over about 0.1 eV, is highest (0.75) at the upper end of that range. Within 1.5 eV of the Fermi level it is lowest (0.021) at +0.05 eV.", "The remaining notes are on the crystal's structure and ground state.", "The crystal's relaxation began in space group P1 with 4 atoms in the primitive cell, and ended within 0.03 Å of the higher symmetry of space group C2.", "The ground state's bands, in r²SCAN+rVV10, touch or overlap only slightly, and that functional can close a real gap."]}, "run_times": {"this_property": ["Our DFT code, r²SCAN+rVV10 single point with density of states (4 atoms, 540 k-points, 3,553-point k-mesh for the density of states): 50 s on 16 vCPUs (AMD EPYC)."]}}